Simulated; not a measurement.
{"material": "amorphous SiO₂/largely crystalline HfO₂ with an oxide layer of 75% Sr and 25% Ge", "family": "dipole layers between amorphous silica and largely crystalline hafnia", "design": {"dopant": "Ge", "codopant": "Sr", "share": 75}, "added_cations_1e14_per_cm2": {"Ge": 1.81, "Sr": 5.44}, "method": "Learned potentials made this structure. NEP89 quenched the two films, and PET-MAD relaxed them, and then, with every mass set to 25 u, melted the middle of the stack at 5000 K, held it at 3200 K for 4.5 ps, cooled it to 1400 K in 9 ps and then to 100 K, and relaxed it. r²SCAN at 500 eV (PAW, Γ point, dipole correction) then relaxed it for up to 12 steps, towards 0.12 eV/Å. Atoms tagged 0 stayed where the potentials put them, and those tagged 2 moved as one body. The undoped stacks' and crystalline oxides' values were calculated beforehand in the DFT code, with the same PAW files. A threshold shift is the vacuum step of a blank, which is the same stack with a layer of HfO₂, less this stack's.", "check_against_measurements": "This method missed its check: for six elements, differences between mean shifts were 0.32 V off, where 0.25 was allowed and predicting no change gives 0.44. That supports a large change's direction, and not its size. The other quantities are unchecked. No measured shift was compared for Ge. Measured with Sr alone, in other stacks: the most negative of five caps of unknown dose (Kirsch et al., Applied Physics Letters, 2008), whose shifts were 0.25 to 0.6 V in size (Sivasubramani et al., VLSI Symposium 2007).", "limits": "There is no silicon channel, gate metal or fixed charge, and the layer was put at the interface by hand. The potentials have no explicit long-range electrostatics. PET-MAD's energies favour large dipoles more than r²SCAN's do, so it probably exaggerates differences between layers. The slab's free faces can set its gap. The melt's height is fixed by an assumed volume for each oxide, which the added thickness mostly repeats.", "note": "This is one small glass. Its step scatters from glass to glass by 0.6 to 1.2 V, depending on the layer, so only the mean of many is a prediction. A state's shares are as the DFT code divides it among the atoms, and another division would give other shares.", "zero_of_the_shifts": "The blank only adds HfO₂ to HfO₂, which should shift nothing, yet its vacuum step lies 0.26 ± 0.05 V from that of the stack with no layer, for an unknown cause. So the zero of these shifts is unsure by about that much, and those from the blank were mostly more negative than the measured ones.", "threshold_shift_of_all_cells_V": {"mean": -0.923, "standard_error": 0.083, "cells": 128, "mean_from_the_stack_with_no_layer": -0.659}, "r2SCAN": {"vacuum_step_hafnia_less_silica_eV": -0.945, "slab_gap_eV": 4.028, "highest_filled_state_shares": {"O": 0.95, "Si": 0.0, "Hf": 0.05, "Sr": 0.0, "Ge": 0.0}, "lowest_empty_state_shares": {"O": 0.61, "Si": 0.06, "Hf": 0.14, "Sr": 0.12, "Ge": 0.07}, "threshold_shift_V": -0.64, "largest_force_left_eV_per_angstrom": 0.407, "dopants": {"Ge": {"effective_coordination_number": 3.98, "oxygen_bond_angstrom": 1.768, "share_of_its_oxygens_on_Si": 0.25, "share_of_its_oxygens_on_Hf": 0.5}, "Sr": {"effective_coordination_number": 5.04, "oxygen_bond_angstrom": 2.499, "share_of_its_oxygens_on_Si": 0.52, "share_of_its_oxygens_on_Hf": 0.41}}, "Si_O_Si_bridges": 45, "oxygens_on_one_Si": 8, "O_O_bonds": 0}, "structure_from_the_learned_potentials": {"cell_angstrom": [10.5, 10.5, 29.0], "elements": "O O Si O O O O Si O O O Si O O O Si O Si Si O O O O O O O Si O Si Si O O O Si O O Si O Si O Si O O O O Si O O Si O Si O O O O Si O O Si O O Si Si O O Si Si O Si Si O O O Hf O Hf O Hf Hf Hf Hf Hf O O O O O Hf O O O O O O O Hf O Hf O Hf O Hf O O Hf O Hf O Hf O O O Hf O O O O Hf O O O O O Hf O Hf Hf O O O Hf O Hf O O O O Hf O Hf O O O O O O O O O Sr Sr Sr Ge O Sr O O Ge Sr Sr O O", "tags": "011101100111100111110100110110010101000001100110000011000111101100001101111222121222221211121211222122211122121111222122121211211211111122222121111111111111111111", "positions_angstrom": [[8.967, 6.445, 8.238], [0.605, 2.338, 12.241], [1.338, 3.782, 12.438], [5.002, 6.955, 9.66], [9.405, 0.626, 8.124], [8.202, 6.055, 12.538], [9.323, 4.924, 10.422], [9.169, 3.607, 6.369], [5.308, 5.463, 5.411], [5.34, 3.341, 13.0], [7.948, 8.701, 12.709], [7.488, 7.409, 11.919], [3.319, 7.947, 11.52], [7.286, 8.563, 8.002], [1.901, 3.538, 7.651], [0.933, 1.633, 10.776], [7.298, 8.514, 15.99], [1.991, 4.194, 9.189], [9.014, 0.028, 9.513], [2.842, 9.442, 9.735], [4.008, 9.13, 7.491], [3.62, 4.695, 9.218], [6.119, 5.39, 7.843], [0.86, 5.498, 8.912], [5.837, 1.802, 11.028], [7.424, 0.255, 9.778], [3.455, 10.267, 8.486], [7.866, 3.479, 12.089], [2.427, 9.632, 11.401], [6.698, 5.622, 6.291], [3.082, 10.198, 5.329], [9.986, 0.815, 10.57], [2.336, 0.606, 7.663], [5.618, 1.912, 16.269], [7.866, 4.524, 5.944], [9.122, 0.357, 15.309], [9.377, 0.523, 6.498], [7.292, 7.122, 5.936], [1.704, 3.716, 6.049], [3.676, 7.601, 5.196], [1.979, 0.696, 6.068], [0.93, 9.152, 11.784], [5.831, 7.352, 12.131], [3.804, 6.419, 7.375], [4.608, 0.813, 9.009], [4.177, 3.597, 14.112], [5.386, 9.518, 10.811], [8.884, 2.026, 6.045], [8.414, 7.812, 8.913], [9.402, 3.874, 7.954], [4.685, 5.792, 8.566], [0.396, 0.261, 5.92], [1.208, 2.785, 9.72], [2.53, 3.623, 13.601], [2.661, 4.949, 5.486], [9.754, 5.168, 8.859], [0.123, 4.007, 5.687], [10.407, 4.661, 12.821], [6.588, 2.439, 12.358], [4.264, 4.982, 14.896], [7.724, 7.353, 10.318], [7.172, 8.71, 6.368], [8.922, 4.697, 11.979], [2.234, 0.788, 11.098], [8.358, 9.813, 5.999], [4.127, 9.036, 5.874], [3.829, 6.07, 5.792], [2.122, 2.226, 5.492], [4.813, 7.92, 10.931], [5.814, 0.475, 10.099], [5.762, 9.239, 5.702], [9.45, 8.952, 9.431], [7.046, 1.67, 19.517], [7.482, 3.324, 18.466], [0.487, 2.904, 16.31], [3.816, 9.438, 22.27], [0.315, 5.557, 23.75], [2.064, 1.601, 23.373], [3.836, 8.318, 18.386], [7.312, 4.194, 22.28], [5.547, 5.746, 19.685], [2.065, 6.854, 23.378], [9.055, 5.604, 21.798], [7.317, 8.002, 23.804], [9.052, 0.353, 21.787], [0.314, 7.999, 23.8], [3.79, 9.587, 20.154], [0.314, 4.191, 22.275], [7.335, 9.636, 20.113], [3.161, 9.889, 12.977], [5.549, 7.0, 17.905], [5.567, 8.323, 21.989], [9.329, 2.301, 19.032], [2.063, 5.603, 21.794], [8.866, 7.37, 18.103], [0.38, 0.938, 16.111], [7.312, 2.749, 23.802], [7.314, 9.44, 22.27], [9.061, 3.077, 21.986], [9.102, 6.024, 19.642], [9.063, 8.324, 21.986], [0.313, 9.439, 22.271], [7.309, 0.307, 23.744], [0.39, 4.472, 20.083], [7.139, 8.299, 18.392], [0.269, 9.955, 20.145], [9.06, 1.603, 23.372], [5.562, 3.077, 21.988], [2.106, 0.323, 19.651], [5.566, 5.606, 21.796], [3.872, 1.638, 20.027], [5.502, 4.193, 18.355], [0.317, 3.432, 18.287], [2.173, 4.472, 18.043], [3.816, 0.304, 23.743], [2.066, 3.074, 21.983], [0.314, 2.747, 23.795], [9.002, 0.409, 19.541], [5.561, 0.354, 21.784], [3.815, 7.998, 23.8], [7.357, 4.487, 20.134], [2.064, 8.324, 21.986], [7.198, 6.956, 19.932], [5.566, 6.853, 23.383], [4.08, 8.532, 15.218], [3.684, 3.105, 18.683], [5.562, 1.6, 23.373], [8.063, 10.181, 17.833], [3.749, 4.443, 20.182], [0.306, 0.306, 23.743], [5.483, 0.453, 19.638], [1.455, 10.053, 15.19], [2.064, 5.898, 19.614], [9.089, 4.651, 18.071], [2.446, 9.731, 18.042], [1.806, 2.074, 18.72], [7.311, 5.557, 23.76], [9.063, 6.854, 23.382], [3.811, 2.746, 23.802], [3.814, 4.19, 22.277], [2.061, 0.351, 21.79], [0.404, 6.985, 19.696], [3.814, 5.556, 23.752], [3.838, 6.956, 19.902], [7.168, 1.194, 13.147], [6.923, 2.816, 16.558], [5.46, 9.56, 18.186], [10.468, 0.318, 17.837], [1.662, 7.394, 14.209], [9.521, 10.418, 12.888], [5.632, 9.84, 13.516], [2.047, 5.491, 15.696], [7.71, 10.188, 16.121], [4.829, 1.67, 17.679], [5.717, 6.76, 15.437], [1.964, 4.567, 11.184], [4.439, 2.388, 15.213], [2.575, 8.883, 14.378], [1.133, 6.847, 11.746], [0.435, 8.401, 17.646], [6.2, 0.492, 15.685], [2.4, 7.001, 17.736]]}, "structure_after_r2SCAN": {"cell_angstrom": [10.5, 10.5, 29.0], "elements": "O O Si O O O O Si O O O Si O O O Si O Si Si O O O O O O O Si O Si Si O O O Si O O Si O Si O Si O O O O Si O O Si O Si O O O O Si O O Si O O Si Si O O Si Si O Si Si O O O Hf O Hf O Hf Hf Hf Hf Hf O O O O O Hf O O O O O O O Hf O Hf O Hf O Hf O O Hf O Hf O Hf O O O Hf O O O O Hf O O O O O Hf O Hf Hf O O O Hf O Hf O O O O Hf O Hf O O O O O O O O O Sr Sr Sr Ge O Sr O O Ge Sr Sr O O", "tags": "011101100111100111110100110110010101000001100110000011000111101100001101111222121222221211121211222122211122121111222122121211211211111122222121111111111111111111", "positions_angstrom": [[8.967, 6.445, 8.238], [0.615, 2.374, 12.228], [1.282, 3.853, 12.368], [4.982, 6.965, 9.659], [9.405, 0.626, 8.124], [8.15, 6.073, 12.534], [9.292, 4.947, 10.406], [9.169, 3.607, 6.369], [5.308, 5.463, 5.411], [5.308, 3.404, 12.936], [7.995, 8.746, 12.554], [7.477, 7.428, 11.87], [3.317, 7.993, 11.512], [7.286, 8.563, 8.002], [1.901, 3.538, 7.651], [0.936, 1.638, 10.776], [7.07, 8.907, 15.451], [1.988, 4.198, 9.198], [9.015, 0.035, 9.52], [2.834, 9.46, 9.732], [4.008, 9.13, 7.491], [3.631, 4.687, 9.207], [6.119, 5.39, 7.843], [0.86, 5.498, 8.912], [5.828, 1.825, 11.0], [7.424, 0.261, 9.77], [3.455, 10.267, 8.486], [7.838, 3.503, 12.06], [2.442, 9.648, 11.401], [6.698, 5.622, 6.291], [3.082, 10.198, 5.329], [9.987, 0.821, 10.579], [2.336, 0.606, 7.663], [5.376, 2.2, 16.167], [7.866, 4.524, 5.944], [8.989, 0.711, 15.21], [9.377, 0.523, 6.498], [7.292, 7.122, 5.936], [1.704, 3.716, 6.049], [3.676, 7.601, 5.196], [1.979, 0.696, 6.068], [0.933, 9.189, 11.733], [5.827, 7.384, 12.121], [3.804, 6.419, 7.375], [4.608, 0.813, 9.009], [4.117, 3.831, 13.964], [5.381, 9.536, 10.798], [8.884, 2.026, 6.045], [8.414, 7.812, 8.913], [9.402, 3.874, 7.954], [4.685, 5.792, 8.566], [0.396, 0.261, 5.92], [1.199, 2.773, 9.703], [2.474, 3.825, 13.508], [2.661, 4.949, 5.486], [9.754, 5.168, 8.859], [0.123, 4.007, 5.687], [10.367, 4.711, 12.76], [6.555, 2.476, 12.334], [4.269, 5.28, 14.612], [7.69, 7.308, 10.276], [7.172, 8.71, 6.368], [8.878, 4.727, 11.957], [2.25, 0.808, 11.111], [8.358, 9.813, 5.999], [4.127, 9.036, 5.874], [3.829, 6.07, 5.792], [2.122, 2.226, 5.492], [4.808, 7.943, 10.921], [5.818, 0.489, 10.086], [5.762, 9.239, 5.702], [9.442, 8.949, 9.448], [6.761, 1.938, 19.261], [7.198, 3.636, 18.307], [0.284, 3.199, 16.106], [3.486, 9.82, 22.05], [-0.016, 5.939, 23.53], [1.733, 1.984, 23.154], [3.483, 8.638, 17.762], [6.981, 4.576, 22.06], [5.197, 6.11, 19.452], [1.734, 7.236, 23.158], [8.724, 5.986, 21.578], [6.986, 8.384, 23.585], [8.722, 0.736, 21.567], [-0.016, 8.382, 23.581], [3.454, 9.973, 19.924], [-0.016, 4.573, 22.056], [7.002, 9.991, 19.915], [3.159, 9.903, 13.007], [5.356, 7.268, 17.637], [5.237, 8.706, 21.769], [9.044, 2.658, 18.905], [1.733, 5.985, 21.575], [8.441, 7.585, 17.827], [0.267, 1.231, 16.003], [6.981, 3.131, 23.583], [6.983, 9.822, 22.05], [8.73, 3.46, 21.766], [8.768, 6.316, 19.424], [8.733, 8.706, 21.766], [-0.017, 9.821, 22.052], [6.978, 0.689, 23.524], [0.061, 4.831, 19.851], [6.806, 8.611, 18.301], [-0.044, 10.268, 19.93], [8.729, 1.985, 23.152], [5.232, 3.459, 21.769], [1.803, 0.635, 19.437], [5.235, 5.988, 21.577], [3.557, 2.006, 19.867], [5.192, 4.515, 18.163], [0.024, 3.753, 18.077], [1.882, 4.802, 17.865], [3.485, 0.686, 23.523], [1.735, 3.456, 21.764], [-0.016, 3.129, 23.576], [8.684, 0.765, 19.344], [5.231, 0.736, 21.565], [3.484, 8.381, 23.581], [7.048, 4.833, 19.913], [1.734, 8.706, 21.766], [6.873, 7.302, 19.812], [5.235, 7.235, 23.163], [3.66, 8.644, 15.525], [3.383, 3.436, 18.53], [5.232, 1.982, 23.153], [7.87, 10.348, 17.621], [3.428, 4.839, 19.971], [-0.024, 0.689, 23.523], [5.127, 0.756, 19.417], [1.128, 10.221, 14.934], [1.739, 6.289, 19.37], [8.778, 4.937, 17.828], [2.116, 10.106, 17.737], [1.52, 2.397, 18.507], [6.98, 5.939, 23.54], [8.732, 7.236, 23.162], [3.48, 3.128, 23.583], [3.484, 4.573, 22.057], [1.731, 0.734, 21.57], [0.029, 7.33, 19.482], [3.484, 5.938, 23.532], [3.527, 7.335, 19.449], [7.119, 1.226, 13.125], [6.65, 3.166, 16.386], [5.162, 9.846, 17.969], [10.17, 0.717, 17.691], [1.521, 7.533, 14.04], [9.606, 10.385, 12.927], [5.648, 9.869, 13.474], [1.989, 5.723, 15.53], [7.531, 10.51, 15.909], [4.561, 1.959, 17.56], [5.978, 6.719, 15.368], [1.918, 4.593, 11.086], [4.194, 2.7, 15.151], [2.348, 9.03, 14.363], [1.088, 6.904, 11.59], [-0.017, 8.739, 17.51], [5.976, 0.798, 15.59], [1.909, 7.328, 17.474]]}, "run_times": ["melt and quench of 2 cells with the learned potential PET-MAD, 64 runs (162 atoms): 2,434 to 6,188 s each on 4 vCPUs (AMD EPYC, Intel Xeon).", "r²SCAN relaxation, 128 runs (162 atoms): 106 to 1,242 s each on 16 vCPUs (AMD EPYC, Intel Xeon).", "HSE06 single point, 4 runs (162 atoms): 413 to 866 s each on 16 vCPUs (AMD EPYC, Intel Xeon)."]}